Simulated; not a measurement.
{"material": "amorphous SiO₂/largely crystalline HfO₂ with an oxide layer of 75% Al and 25% Gd", "family": "dipole layers between amorphous silica and largely crystalline hafnia", "design": {"dopant": "Al", "codopant": "Gd", "share": 25}, "added_cations_1e14_per_cm2": {"Al": 5.44, "Gd": 1.81}, "method": "Learned potentials made this structure. NEP89 quenched the two films, and PET-MAD relaxed them, and then, with every mass set to 25 u, melted the middle of the stack at 5000 K, held it at 3200 K for 4.5 ps, cooled it to 1400 K in 9 ps and then to 100 K, and relaxed it. r²SCAN in VASP at 420 eV (PAW, Γ point, dipole correction) then relaxed it for up to 12 steps, towards 0.12 eV/Å. Atoms tagged 0 stayed where the potentials put them, and those tagged 2 moved as one body. A threshold shift is the vacuum step of a blank, which is the same stack with a layer of HfO₂, less this stack's. The learned potential is poor for open 4f shells, so it melted Y in place of Gd, and only the DFT relaxation tells the two apart. There Gd is trivalent, with its 4f electrons held in the core, so their levels are left out of the gap. Our DFT code has no PAW file of Eu, Gd or Yb with 4f in the core, so VASP calculated these cells. The undoped ones are our DFT code's.", "check_against_measurements": "This method missed its check: for six elements, differences between mean shifts were 0.32 V off, where 0.25 was allowed and predicting no change gives 0.44. That supports a large change's direction, and not its size. The other quantities are unchecked. Measured with Al alone, in other stacks: +40 mV for each 10¹⁴/cm² (Suarez-Segovia et al., IEEE Electron Device Letters), and +0.12 V for 0.56 nm of its oxide (Zheng et al., IEEE Transactions on Electron Devices, 2022). Measured with Gd alone, in other stacks: about −0.35 V from a cap of unknown dose, though +0.11 V without the gate's silicon overlayer (Caraveo-Frescas et al., Applied Physics Letters, 2012).", "limits": "There is no silicon channel, gate metal or fixed charge, and the layer was put at the interface by hand. The potentials have no explicit long-range electrostatics. PET-MAD's energies favour large dipoles more than r²SCAN's do, so it probably exaggerates differences between layers. The slab's free faces can set its gap. The melt's height is fixed by an assumed volume for each oxide, which the added thickness mostly repeats.", "note": "This is one small glass. Its step scatters from glass to glass by 0.6 to 1.2 V, depending on the layer, so only the mean of many is a prediction. A state's shares are of its weight inside VASP's PAW spheres, and another division would give other shares.", "zero_of_the_shifts": "The blank only adds HfO₂ to HfO₂, which should shift nothing, yet its vacuum step lies 0.26 ± 0.05 V from that of the stack with no layer, for an unknown cause. So the zero of these shifts is unsure by about that much, and those from the blank were mostly more negative than the measured ones. This layer's mean shift is negative from the blank and positive from the stack with no layer, so the calculation doesn't show which way it moves a threshold.", "threshold_shift_of_all_cells_V": {"mean": -0.094, "standard_error": 0.076, "cells": 127, "mean_from_the_stack_with_no_layer": 0.171}, "r2SCAN": {"vacuum_step_hafnia_less_silica_eV": 0.011, "slab_gap_eV": 3.802, "highest_filled_state_shares": {"O": 0.95, "Si": 0.0, "Hf": 0.05, "Al": 0.0, "Gd": 0.0}, "lowest_empty_state_shares": {"O": 0.38, "Si": 0.12, "Hf": 0.37, "Al": 0.05, "Gd": 0.07}, "threshold_shift_V": -1.707, "largest_force_left_eV_per_angstrom": 0.112, "dopants": {"Al": {"effective_coordination_number": 3.87, "oxygen_bond_angstrom": 1.767, "share_of_its_oxygens_on_Si": 0.47, "share_of_its_oxygens_on_Hf": 0.47}, "Gd": {"effective_coordination_number": 5.19, "oxygen_bond_angstrom": 2.283, "share_of_its_oxygens_on_Si": 0.45, "share_of_its_oxygens_on_Hf": 0.82}}, "Si_O_Si_bridges": 42, "oxygens_on_one_Si": 12, "O_O_bonds": 0}, "structure_from_the_learned_potentials": {"cell_angstrom": [10.5, 10.5, 29.0], "elements": "O O O O O Si Si O O O O O O O Si O O Si O O O Si Si Si Si O O Si O O O Si O Si O O O O O O O Si O O O Si O Si O O Si Si O O Si O Si O O Si Si O O O Si O Si O O Si O Si O O O O Hf Hf O Hf Hf O O O O O O O O Hf O O Hf Hf O Hf O Hf Hf O O O Hf O Hf Hf O Hf O Hf O O O O Hf O Hf Hf O Hf O Hf O Hf O O O O O O O O O O O O O O O Hf Hf Hf O O Al O Gd O O O O Al O O Al Al O O Al O Al Gd O O", "tags": "00010000110000011110000101110100111110010010011010111110110100111001111021121221221111122221212221111121122211212212122211121112221211222121211211111111111111111111", "positions_angstrom": [[8.595, 2.858, 5.371], [7.49, 2.323, 7.681], [4.572, 2.184, 7.965], [1.76, 5.422, 13.113], [8.938, 7.068, 8.622], [7.246, 3.088, 6.272], [4.482, 1.883, 6.376], [7.182, 4.684, 6.554], [8.001, 3.325, 11.959], [5.486, 10.31, 8.925], [0.291, 10.341, 8.035], [3.583, 8.041, 5.919], [9.866, 8.601, 6.329], [5.073, 6.066, 6.483], [10.054, 2.414, 5.973], [10.189, 4.644, 11.822], [1.397, 2.694, 16.532], [5.019, 1.363, 9.3], [2.354, 2.696, 14.254], [5.875, 2.416, 5.692], [7.478, 7.368, 6.521], [3.532, 6.531, 6.523], [8.811, 2.454, 8.603], [4.025, 7.735, 11.79], [6.568, 6.095, 7.058], [8.938, 3.722, 9.55], [3.621, 0.785, 10.003], [0.904, 2.44, 14.978], [2.935, 6.519, 8.044], [3.723, 4.637, 9.529], [10.207, 0.818, 5.635], [3.209, 9.513, 6.507], [3.441, 3.673, 11.943], [10.432, 8.916, 11.809], [1.184, 9.839, 12.343], [3.482, 10.153, 14.221], [8.974, 1.136, 9.536], [2.65, 5.409, 5.709], [6.499, 6.269, 8.679], [6.064, 2.035, 10.354], [4.184, 0.282, 6.131], [2.167, 3.931, 6.25], [1.384, 5.673, 10.205], [8.343, 9.506, 8.148], [10.048, 2.59, 7.583], [7.678, 6.858, 9.682], [5.814, 4.433, 11.217], [9.527, 10.202, 9.045], [8.135, 5.757, 10.73], [0.786, 3.398, 5.547], [4.227, 4.7, 11.028], [2.141, 9.413, 13.604], [10.075, 9.325, 10.29], [3.892, 8.624, 10.481], [0.863, 5.78, 11.764], [2.064, 4.099, 7.885], [3.981, 9.79, 9.391], [2.936, 8.099, 12.933], [1.741, 9.798, 5.911], [8.845, 4.382, 10.987], [8.673, 8.107, 7.353], [3.147, 9.31, 8.109], [0.334, 7.312, 11.94], [5.435, 7.927, 12.552], [7.178, 8.115, 12.415], [3.262, 2.797, 5.846], [2.335, 5.307, 8.955], [7.293, 8.079, 10.742], [5.809, 2.419, 13.052], [6.331, 2.963, 11.662], [6.894, 9.311, 13.589], [0.245, 10.005, 6.445], [3.857, 2.714, 23.562], [5.11, 2.75, 19.842], [5.086, 4.36, 17.649], [1.416, 2.714, 23.623], [9.143, 1.09, 19.342], [2.565, 4.463, 23.197], [9.065, 7.963, 21.608], [0.7, 8.148, 19.497], [10.477, 6.212, 22.098], [9.106, 9.718, 23.559], [5.212, 6.105, 20.03], [10.417, 6.328, 19.839], [3.875, 6.198, 11.508], [4.891, 7.374, 17.759], [8.316, 1.372, 13.866], [9.105, 2.718, 23.561], [6.664, 2.715, 23.616], [2.564, 0.963, 23.196], [6.345, 0.966, 21.798], [7.665, 8.211, 17.772], [7.811, 4.465, 23.19], [4.218, 4.469, 19.51], [1.416, 9.712, 23.622], [10.478, 2.715, 22.093], [9.068, 0.971, 21.605], [0.349, 10.046, 16.459], [3.98, 9.296, 18.124], [1.126, 8.81, 14.728], [2.352, 4.494, 19.011], [5.387, 9.268, 19.612], [2.564, 7.962, 23.199], [4.405, 0.848, 17.916], [9.211, 6.685, 17.491], [5.226, 6.216, 22.088], [6.341, 4.466, 21.799], [7.812, 7.964, 23.191], [2.375, 10.056, 16.906], [5.953, 2.106, 18.039], [3.817, 0.966, 21.611], [3.579, 7.487, 15.452], [6.665, 6.216, 23.614], [3.858, 9.718, 23.568], [6.329, 7.545, 19.176], [3.816, 7.969, 21.612], [5.071, 8.584, 14.651], [7.814, 0.966, 23.188], [1.093, 0.964, 21.807], [10.48, 9.713, 22.092], [2.557, 8.481, 19.143], [1.21, 4.466, 17.481], [10.165, 2.735, 19.935], [5.227, 2.715, 22.09], [8.863, 6.414, 15.624], [5.532, 2.261, 15.974], [7.791, 5.99, 18.958], [1.091, 4.466, 21.811], [1.418, 6.213, 23.629], [3.86, 6.216, 23.565], [10.323, 8.47, 17.706], [6.665, 9.716, 23.616], [7.413, 4.177, 14.519], [0.718, 6.347, 16.96], [9.062, 4.471, 21.606], [3.814, 4.469, 21.609], [9.106, 6.214, 23.57], [7.697, 2.774, 19.093], [1.093, 7.959, 21.81], [8.816, 4.332, 19.549], [5.226, 9.716, 22.093], [4.527, 5.813, 16.274], [10.28, 9.849, 20.009], [6.342, 7.966, 21.8], [5.832, 3.278, 14.574], [9.689, 4.562, 17.783], [3.4, 1.235, 15.929], [4.561, 4.517, 14.484], [9.096, 9.17, 12.687], [5.734, 9.588, 16.19], [7.373, 0.563, 18.042], [7.547, 6.017, 14.595], [0.722, 0.844, 14.902], [10.163, 0.858, 17.722], [8.626, 3.019, 13.826], [8.405, 10.192, 14.012], [6.043, 6.762, 15.204], [7.755, 6.784, 13.068], [7.419, 9.713, 16.888], [8.76, 9.791, 15.701], [3.046, 4.125, 13.554], [1.529, 6.705, 15.028], [2.649, 5.074, 16.063], [10.213, 3.378, 14.456]]}, "structure_after_r2SCAN": {"cell_angstrom": [10.5, 10.5, 29.0], "elements": "O O O O O Si Si O O O O O O O Si O O Si O O O Si Si Si Si O O Si O O O Si O Si O O O O O O O Si O O O Si O Si O O Si Si O O Si O Si O O Si Si O O O Si O Si O O Si O Si O O O O Hf Hf O Hf Hf O O O O O O O O Hf O O Hf Hf O Hf O Hf Hf O O O Hf O Hf Hf O Hf O Hf O O O O Hf O Hf Hf O Hf O Hf O Hf O O O O O O O O O O O O O O O Hf Hf Hf O O Al O Gd O O O O Al O O Al Al O O Al O Al Gd O O", "tags": "00010000110000011110000101110100111110010010011010111110110100111001111021121221221111122221212221111121122211212212122211121112221211222121211211111111111111111111", "positions_angstrom": [[8.595, 2.858, 5.371], [7.49, 2.323, 7.681], [4.572, 2.184, 7.965], [1.622, 5.433, 13.08], [8.938, 7.068, 8.622], [7.246, 3.088, 6.272], [4.482, 1.883, 6.376], [7.182, 4.684, 6.554], [7.883, 3.353, 11.983], [5.437, 10.337, 9.023], [0.291, 10.341, 8.035], [3.583, 8.041, 5.919], [9.866, 8.601, 6.329], [5.073, 6.066, 6.483], [10.054, 2.414, 5.973], [10.134, 4.614, 11.768], [1.158, 2.606, 16.477], [4.952, 1.4, 9.333], [2.049, 2.634, 14.152], [5.875, 2.416, 5.692], [7.478, 7.368, 6.521], [3.532, 6.531, 6.523], [8.811, 2.454, 8.603], [3.856, 7.742, 11.776], [6.568, 6.095, 7.058], [8.854, 3.716, 9.554], [3.52, 0.839, 9.977], [0.631, 2.387, 14.926], [2.935, 6.519, 8.044], [3.694, 4.605, 9.552], [10.207, 0.818, 5.635], [3.209, 9.513, 6.507], [3.295, 3.688, 11.977], [10.288, 8.906, 11.821], [1.037, 9.838, 12.327], [3.255, 10.134, 14.235], [8.986, 1.14, 9.532], [2.65, 5.409, 5.709], [6.499, 6.269, 8.679], [5.968, 2.126, 10.363], [4.184, 0.282, 6.131], [2.167, 3.931, 6.25], [1.324, 5.685, 10.157], [8.343, 9.506, 8.148], [10.048, 2.59, 7.583], [7.658, 6.869, 9.69], [5.69, 4.494, 11.329], [9.527, 10.202, 9.045], [8.088, 5.759, 10.735], [0.786, 3.398, 5.547], [4.102, 4.71, 11.083], [1.943, 9.385, 13.61], [9.994, 9.297, 10.285], [3.745, 8.683, 10.507], [0.772, 5.782, 11.712], [2.064, 4.099, 7.885], [3.907, 9.831, 9.42], [2.795, 8.107, 12.932], [1.741, 9.798, 5.911], [8.761, 4.368, 10.995], [8.673, 8.107, 7.353], [3.147, 9.31, 8.109], [0.198, 7.299, 11.916], [5.275, 7.859, 12.524], [7.005, 8.076, 12.417], [3.262, 2.797, 5.846], [2.335, 5.307, 8.955], [7.198, 8.063, 10.745], [5.665, 2.401, 13.058], [6.212, 3.006, 11.708], [6.696, 9.283, 13.551], [0.245, 10.005, 6.445], [3.352, 2.612, 23.472], [4.697, 2.66, 19.762], [4.642, 4.329, 17.587], [0.911, 2.612, 23.532], [8.756, 0.979, 19.287], [2.06, 4.361, 23.107], [8.56, 7.861, 21.518], [0.336, 8.066, 19.439], [9.972, 6.11, 22.008], [8.601, 9.616, 23.468], [4.771, 6.024, 19.946], [9.935, 6.286, 19.718], [3.675, 6.222, 11.44], [4.571, 7.295, 17.687], [8.124, 1.354, 13.834], [8.6, 2.616, 23.47], [6.159, 2.613, 23.525], [2.059, 0.861, 23.106], [5.84, 0.864, 21.707], [7.336, 8.123, 17.785], [7.306, 4.363, 23.099], [3.807, 4.374, 19.443], [0.91, 9.61, 23.531], [9.973, 2.613, 22.002], [8.563, 0.869, 21.514], [0.022, 10.018, 16.448], [3.624, 9.172, 18.045], [0.875, 8.796, 14.684], [1.945, 4.403, 18.945], [4.971, 9.148, 19.552], [2.059, 7.86, 23.108], [4.115, 0.707, 17.866], [8.875, 6.622, 17.526], [4.722, 6.114, 21.998], [5.836, 4.364, 21.708], [7.307, 7.862, 23.1], [2.03, 10.029, 16.878], [5.619, 1.988, 18.034], [3.312, 0.864, 21.52], [3.25, 7.455, 15.425], [6.16, 6.114, 23.524], [3.353, 9.616, 23.478], [5.957, 7.438, 19.16], [3.311, 7.867, 21.521], [4.795, 8.486, 14.616], [7.309, 0.864, 23.098], [0.588, 0.862, 21.716], [9.975, 9.611, 22.001], [2.178, 8.354, 19.023], [0.855, 4.377, 17.404], [9.738, 2.636, 19.88], [4.722, 2.613, 21.999], [8.613, 6.38, 15.624], [5.308, 2.204, 15.988], [7.371, 5.855, 18.861], [0.586, 4.364, 21.721], [0.912, 6.111, 23.538], [3.355, 6.114, 23.474], [9.988, 8.424, 17.634], [6.16, 9.614, 23.526], [7.164, 4.152, 14.532], [0.413, 6.286, 17.034], [8.557, 4.369, 21.515], [3.308, 4.367, 21.518], [8.601, 6.112, 23.479], [7.315, 2.693, 19.009], [0.588, 7.857, 21.719], [8.433, 4.229, 19.457], [4.721, 9.614, 22.002], [4.154, 5.764, 16.22], [9.851, 9.738, 19.924], [5.838, 7.864, 21.709], [5.603, 3.228, 14.603], [9.35, 4.469, 17.717], [3.111, 1.202, 15.92], [4.304, 4.425, 14.508], [8.95, 9.152, 12.695], [5.455, 9.482, 16.133], [7.038, 0.442, 18.041], [7.281, 5.983, 14.607], [0.36, 0.807, 14.86], [9.82, 0.813, 17.684], [8.394, 3.007, 13.857], [8.19, 10.172, 13.994], [5.729, 6.674, 15.153], [7.571, 6.744, 13.083], [7.108, 9.609, 16.868], [8.456, 9.739, 15.687], [2.791, 4.095, 13.581], [1.056, 6.658, 15.021], [2.276, 5.012, 15.937], [9.971, 3.412, 14.473]]}, "run_times": ["melt and quench of 2 cells with the learned potential PET-MAD, 64 runs (164 atoms): 2,095 to 5,584 s each on 4 vCPUs (AMD EPYC, Intel Xeon).", "r²SCAN relaxation in VASP, 128 runs (164 atoms): 663 to 18,390 s each on 16 vCPUs (AMD EPYC, Intel Xeon).", "HSE06 single point in VASP, 4 runs (164 atoms): 1,049 to 1,639 s each on 16 vCPUs (AMD EPYC, Intel Xeon)."]}